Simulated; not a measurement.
{"formula": "Cs3PbMn2Br9", "space_group": "P-3m1", "property": "refractive index and optical absorption", "method": {"name": "r²SCAN+U+rVV10 by independent particles, moved to HSE06's gap, without excitons, local fields, phonons or spin–orbit coupling", "program": "dft", "known_error": "We have no test on magnets, and in our tests on 54 other crystals with direct gaps over 1.2 eV, it missed the refractive index measured below the gap by 3% on average."}, "notes": ["In a magnet one shift for all transitions is crude, and those within an ion's own shell, which colour many such crystals, are missing. If p, d or f levels of Pb form a band edge, spin–orbit coupling mixes them, which can brighten a weak or forbidden transition, though not one that parity forbids, and can shrink the spread between polarisations.", "Spin–orbit coupling, which is left out, narrows the band gap by an estimated 0.47 eV, and may move the onsets by as much. A solar cell's efficiency could be far from this one.", "The onsets share the error of HSE06's gap. In our tests on 44 magnetic insulators of 3d metals, HSE06 missed the measured gap, mostly an edge of absorption, by 0.7 eV on average, and was usually too wide.", "The remaining notes are on the crystal's structure and ground state.", "In our tests on five chlorides and bromides, the gap in r²SCAN with a U was up to 1.5 eV too narrow.", "With spin–orbit coupling a gap in r²SCAN+U+rVV10 is usually too narrow, so it needn't be nearer the real one than the gap without.", "r²SCAN+U+rVV10 can choose the wrong magnetic order, or give one to a crystal that really has none."], "caution": "The crystal's structure or ground state is in some doubt; see the notes after the results.", "values": {"refractive_index_at_long_wavelengths": 1.94, "electronic_permittivity": 3.76, "refractive_index_at_589_nm": 2.01, "refractive_index_at_589_nm_by_polarisation": {"across c": 2.0, "along c": 2.01}, "birefringence_at_long_wavelengths": 0.005, "birefringence_at_589_nm": 0.005, "abbe_number": 19, "onset_of_direct_absorption_at_1_per_μm_eV": 4.02, "onset_above_band_gap_eV": 0.44, "onset_of_direct_absorption_at_10_per_μm_eV": 4.13, "direct_absorption_at_589_nm_per_μm": 0, "efficiency_of_an_ideal_solar_cell_0.5_μm_thick_by_direct_absorption_percent": 0.0}, "structure": {"cell": {"a": 7.81, "c": 9.621}, "sites": [["Cs", "1a", 0, 0, 0], ["Cs", "2d", "1/3", "2/3", 0.3308], ["Pb", "1b", 0, 0, 0.5], ["Mn", "2d", "1/3", "2/3", 0.8461], ["Br", "3e", 0.5, 0, 0], ["Br", "6i", 0.1751, 0.8249, 0.6813]], "relaxed_in": "r²SCAN+U+rVV10 (U = 1.7 eV on Mn)", "starting_structure": "a calculated one from the Alexandria database"}, "ground_state": {"method": "r²SCAN+U+rVV10", "program": "dft", "energy_above_hull_meV_per_atom": 26, "magnetic_order": "antiferromagnetic"}, "notes_on_the_results": {"notes": ["Every transition is moved up by 0.56 eV, which makes the least direct gap 4.01 eV, as in HSE06. The band gap in HSE06 is 3.58 eV, and without phonons nothing is absorbed between the two.", "The transition across r²SCAN+U+rVV10's least direct gap, at H, is weak: its Kane energy 2|p|²/m is 0.82 eV, as a mean over polarisations (1.2 across c and 0.00 along c). The first transition at that point whose mean Kane energy is 1 eV or more lies 1.03 eV higher.", "Some polarisation reaches 1 per μm at 4.01 eV, and at 4.11 eV all of them do, a spread of 0.10 eV. By axis, it is first reached at 4.01 eV across c and 4.11 eV along c.", "Up to 11 eV, the mean ε₂, smoothed by 0.1 eV, has peaks of 1.5 at 4.2 eV, 5.5 at 5.0 eV and 4.5 at 8.3 eV.", "The remaining notes are on the crystal's structure and ground state.", "In rougher runs, whose k-points may differ, another magnetic order lies only 1.3 meV per Mn above the one that is given, and has a gap in r²SCAN+U+rVV10 that is about 0.3 eV narrower."]}, "run_times": {"this_property": ["HSE06 single point with band energies (15 atoms, 18 k-points, bands at 4 k-points, spin-polarised): 54 s on 16 vCPUs (AMD EPYC).", "PBEsol+U single point (15 atoms, 9 k-points, spin-polarised): 10 s on 4 vCPUs (Intel Xeon).", "HSE06 single point (15 atoms, 18 k-points, spin-polarised): 40 s on 16 vCPUs (Intel Xeon).", "r²SCAN+U+rVV10 single point with independent-particle optics (15 atoms, 100 k-points, 164 bands, k·p interpolation between the k-points, spin-polarised): 86 s on 16 vCPUs (Intel Xeon).", "r²SCAN+U+rVV10 single point with independent-particle optics (15 atoms, 100 k-points, 1 k-point for the optics, 46 empty bands, spin-polarised): 56 s on 16 vCPUs (Intel Xeon).", "Together these used 64 vCPU-minutes."]}}